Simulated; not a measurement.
{"title": "Ga(CH₃)₂* → GaCH₃* + CH₃*, at two bonded surface atoms (In–CH₃ and P–Ga(CH₃)₂) on InP(110)", "sort": "decomposition of an adsorbed fragment", "process": "epitaxy on InP from the vapour, or its doping, pretreatment or contamination", "equation": "Ga(CH₃)₂* → GaCH₃* + CH₃*", "surface": "InP(110): unreconstructed, and the face of cleavage rather than the usual one of growth. It is clean but for the reacting site. The site is two bonded surface atoms (In and P), of which the first bears CH₃ and the second Ga(CH₃)₂. In the equation, * marks a group on the surface.", "series": [{"series": "decomposition of an adsorbed fragment, as the crystal changes (reaction: Ga(CH₃)₂* → GaCH₃* + CH₃*; face: (110); cover of the other sites: none; site: two bonded surface atoms; group's atom: the anion; other atom's group: CH₃)", "what_changes": "the crystal", "here": "InP, at two bonded surface atoms (In–CH₃ and P–Ga(CH₃)₂)"}, {"series": "decomposition of an adsorbed fragment, as the reaction changes (crystal: InP; face: (110); cover of the other sites: none; site: two bonded surface atoms; group's atom: the anion; other atom's group: CH₃)", "what_changes": "the reaction", "here": "Ga(CH₃)₂* → GaCH₃* + CH₃*, at two bonded surface atoms (In–CH₃ and P–Ga(CH₃)₂)"}], "method": {"slab": "The slab has 5 atomic layers, and was built at the bulk's r²SCAN+rVV10 lattice constants. Its lowest layer is held, as is the underside's ending of H. The top's reconstruction and cover were chosen, and weren't tested against others. For this record DFT relaxed all but the 24 held atoms of the slab's 85 (GaIn₃₀P₃₀C₃H₂₁), in a periodic cell of 12.49 by 11.77 Å at 90° (1.47 nm²) that is 27.5 Å high.", "dft": "Plane-wave PAW DFT in our DFT code, with a cutoff of 510 eV (around which the plane waves fade out), a 2×2 mesh of k-points shifted from Γ by 0.5 and 0.5 of a step, Gaussian smearing of 0.02 eV and a dipole correction. Structures were converged on r²SCAN+rVV10's own forces, to 0.03 eV/Å unless a doubt says otherwise, by our optimiser, in which a learned potential only chooses the next point. Each energy is then a single point with a search for lower electronic states, magnetic ones included. The values in HSE06-D3(BJ), rev-vdW-DF2, RPBE and ωB97M-V are such single points on r²SCAN+rVV10's structures, and not those methods' own minima or saddles. RPBE has no dispersion term, so can put a state that dispersion binds, as it does a large adsorbed molecule, far too high.", "search": "Paths were searched with the potential PET-MAD (PET-MAD-S 1.6, learned from r²SCAN without spin), with D3(BJ) added. From 14 choices of reacting atoms it relaxed 106 poses with the bonds half made, tried to climb from 18 of them to saddles, and drove the bonds from 10 other starts, and found 12 paths, repeats included. The choices were of these sorts: the group's CH₃ moves to a surface In atom that is bonded to its site, and its Ga atom bonds to a surface In atom that is bonded to its site; the group's CH₃ moves to a surface In atom that is bonded to its site, and its Ga atom bonds to a surface P atom that is two bonds from its site; the group's CH₃ moves to a surface P atom that is two bonds from its site, and its Ga atom bonds to a surface In atom that is bonded to its site; the group's CH₃ moves to a surface P atom that is two bonds from its site, and its Ga atom bonds to a surface P atom that is two bonds from its site; the group's CH₃ moves to a surface In atom that is three or more bonds from its site, and its Ga atom bonds to a surface In atom that is bonded to its site; the group's CH₃ moves to a surface In atom that is three or more bonds from its site, and its Ga atom bonds to a surface P atom that is two bonds from its site. 3 of the lowest paths were then tried in DFT. The record gives one that runs downhill from the gas if there is one, and otherwise the lowest, preferring those without side reactions. Each saddle has a negative curvature in DFT, and was followed down on both sides. A lower path, or another reaction altogether, may exist.", "zero_point_terms": "They are harmonic, from the vibrations of 15 atoms at and around the reacting bonds, with all the others held. Each is for r²SCAN+rVV10's own states, and needn't suit a method whose value is between others.", "warnings": "The optimiser's points go through the program's interface for dynamics, which can warn of a trajectory's energy whenever the search jumps to an unrelated structure. A real change of electronic state at a given structure shows against its single point, and is then listed as a doubt."}, "known_errors": ["This sort of step missed our check against measurements. Against a barrier that we estimated from the measured lifetime of SiH₃ on Si(001) and an assumed prefactor, with zero-point terms added and the lowest of our mechanisms, r²SCAN+rVV10 was 0.34 eV too low (36% of its size). On the same structures the error was 0.34 eV (37%) in HSE06-D3(BJ), 0.53 eV (56%) in rev-vdW-DF2, 0.40 eV (43%) in RPBE.", "In 94 random steps of this kind, a second search with two to four times the tries found a path more than 0.1 eV lower, or one with no barrier, in 6, where barriers averaged 1.0 eV. Six slower ones hadn't ended, and neither search can find a mechanism that wasn't among its routes.", "On our structures, mostly of non-metals, VASP's single points repeated 133 of r²SCAN+rVV10's barriers to 0.008 eV on average (1% of their mean size), and 159 reaction energies to 0.012 eV (1%). A finer k-mesh moved such values by under 0.01 eV on average (under 1%), and by 0.17 eV at most.", "Energies are electronic ones, extrapolated to no smearing, with no zero-point, thermal or entropy terms and no spin–orbit coupling. They hold for this slab and coverage, and the slab's size wasn't varied for this case."], "doubts": ["Some of these results are doubtful; see the notes after them."], "reacting_bonds": {"site_and_mechanism": "the group's CH₃ moves to a surface In atom that is bonded to its site, and its Ga atom bonds to a surface P atom that is two bonds from its site", "bonds_to_form": ["C82–In7", "Ga77–P6"], "bonds_to_break": ["Ga77–C82"]}, "outcome": "One saddle was found on the path.", "values": [{"quantity": "barrier", "definition": "The energy of the saddle less that of the surface before the step.", "eV": {"r²SCAN+rVV10": 0.77, "HSE06-D3(BJ)": 0.83, "rev-vdW-DF2": 0.79, "RPBE": 0.81, "ωB97M-V": 0.92}, "agreement": "The slab's 4 methods with dispersion span 0.15 eV, or 19% of r²SCAN+rVV10's value.", "zero_point_term_to_add_eV": {"r²SCAN+rVV10": -0.03}}, {"quantity": "reverse barrier", "definition": "The energy of the saddle less that of the path's end.", "eV": {"r²SCAN+rVV10": 0.43, "HSE06-D3(BJ)": 0.46, "rev-vdW-DF2": 0.46, "RPBE": 0.34, "ωB97M-V": 0.46}, "agreement": "The slab's 4 methods with dispersion span 0.03 eV, or 7% of r²SCAN+rVV10's value.", "zero_point_term_to_add_eV": {"r²SCAN+rVV10": -0.02}}, {"quantity": "reaction energy", "definition": "The energy of the path's end less that of the surface before the step. It's negative where the step releases energy. The product is the minimum in which this path ends, and may not be the lowest.", "eV": {"r²SCAN+rVV10": 0.34, "HSE06-D3(BJ)": 0.37, "rev-vdW-DF2": 0.33, "RPBE": 0.47, "ωB97M-V": 0.46}, "agreement": "The slab's 4 methods with dispersion agree on the sign, and span 0.13 eV, or 38% of r²SCAN+rVV10's value. RPBE, without dispersion, has the same sign as r²SCAN+rVV10.", "zero_point_term_to_add_eV": {"r²SCAN+rVV10": -0.01}}, {"quantity": "reaction energy to the lowest product found", "definition": "The same equation's energy, to the lowest product of a separate search over sites and conformers, which a learned potential proposed and DFT relaxed. No path to that product was calculated. This case's series take this value. Its route or site, before it relaxed: the group's CH₃ moves to a surface P atom that is two bonds from its site, and its Ga atom bonds to a surface P atom that is two bonds from its site. In it P5 is bonded to C78, In17, In8 and In9; P6 is bonded to Ga77, In7, In18 and In9; Ga77 is bonded to C82, P6 and P4; C78 is bonded to H79, H81, H80 and P5.", "eV": {"r²SCAN+rVV10": 0.25, "HSE06-D3(BJ)": 0.2, "rev-vdW-DF2": -0.01, "RPBE": 0.15, "ωB97M-V": 0.31}, "agreement": "The slab's 4 methods with dispersion lie on both sides of zero, and span 0.32 eV, or 128% of r²SCAN+rVV10's value. RPBE, without dispersion, has the same sign as r²SCAN+rVV10."}], "rate_constants": {"about": "log₁₀ of rates in s⁻¹ over one saddle at one site, by harmonic transition-state theory. Each takes its method's energies, and r²SCAN+rVV10's quantum vibrations of the atoms that the zero-point terms cover, with those under 50 cm⁻¹ raised to that. The spread is that of the methods with dispersion. It isn't the whole error, since tunnelling, other paths, anharmonic motion and the other atoms' entropy are left out. None is given where a barrier is too low for the theory, or from a molecule that the method binds by under 3kT. They haven't been checked against measurements, and aren't rates of growth or etching.", "tables": [{"of": "From the surface before the step over the saddle.", "rates": [{"celsius": 400, "log10_per_second": {"r²SCAN+rVV10": 6.9, "HSE06-D3(BJ)": 6.5, "rev-vdW-DF2": 6.8, "RPBE": 6.6, "ωB97M-V": 5.8}, "spread_in_decades": 1.1}, {"celsius": 550, "log10_per_second": {"r²SCAN+rVV10": 8.0, "HSE06-D3(BJ)": 7.6, "rev-vdW-DF2": 7.9, "RPBE": 7.7, "ωB97M-V": 7.1}, "spread_in_decades": 0.9}, {"celsius": 700, "log10_per_second": {"r²SCAN+rVV10": 8.7, "HSE06-D3(BJ)": 8.4, "rev-vdW-DF2": 8.6, "RPBE": 8.5, "ωB97M-V": 7.9}, "spread_in_decades": 0.8}]}, {"of": "Backwards from the path's end over the saddle.", "rates": [{"celsius": 400, "log10_per_second": {"r²SCAN+rVV10": 9.4, "HSE06-D3(BJ)": 9.2, "rev-vdW-DF2": 9.3, "RPBE": 10.1, "ωB97M-V": 9.2}, "spread_in_decades": 0.2}, {"celsius": 550, "log10_per_second": {"r²SCAN+rVV10": 10.0, "HSE06-D3(BJ)": 9.8, "rev-vdW-DF2": 9.9, "RPBE": 10.6, "ωB97M-V": 9.8}, "spread_in_decades": 0.2}, {"celsius": 700, "log10_per_second": {"r²SCAN+rVV10": 10.4, "HSE06-D3(BJ)": 10.3, "rev-vdW-DF2": 10.3, "RPBE": 10.9, "ωB97M-V": 10.2}, "spread_in_decades": 0.2}]}]}, "states": {"about": "All of these are r²SCAN+rVV10's, unless a key names another method. An atom's number is its place in the cell, and a bonded neighbour is any atom within about 1.3 times the sum of the covalent radii, which at a saddle can be a mere contact. Energies count from the surface before the step, with any arriving gas far away. An imaginary wavenumber is from DFT's curvature along a direction that the optimiser's model gave, so its size is a lower limit. A slab's gap and edges are those of the whole thin slab at its k-points, surface states and underside included, so they aren't the material's own. Those points omit Γ, so they can overstate even the slab's gap, and serve only to compare states. The dipole is the whole cell's, and is positive where its positive end is on top.", "in_order": [{"state": "the surface before the step", "is": "a minimum", "energy_eV": 0.0, "lengths_Å": {"C82–In7": 4.25, "Ga77–P6": 4.61, "Ga77–C82": 1.95}, "bonded_neighbours_Å": {"P6": "In7 2.47, In9 2.52, In18 2.58", "In7": "P6 2.47, P19 2.49, P4 2.52", "Ga77": "C82 1.95, C78 1.96, P4 2.31", "C82": "H84 1.09, H83 1.09, H85 1.09, Ga77 1.95"}, "bader_charges_e": {"P6": -0.83, "In7": 0.89, "Ga77": 1.18, "C82": -0.42}, "gap_eV": {"r²SCAN+rVV10": 1.97, "HSE06-D3(BJ)": 2.4}, "band_edges_from_the_vacuum_eV": {"r²SCAN+rVV10": {"highest_filled": -5.25, "lowest_empty": -3.28}, "HSE06-D3(BJ)": {"highest_filled": -5.49, "lowest_empty": -3.08}}, "dipole_e_Å": 0.27}, {"state": "the path's start", "is": "a minimum", "energy_eV": -0.02, "lengths_Å": {"C82–In7": 4.03, "Ga77–P6": 3.39, "Ga77–C82": 1.95}}, {"state": "the saddle", "is": "a saddle", "energy_eV": 0.77, "lengths_Å": {"C82–In7": 2.33, "Ga77–P6": 2.48, "Ga77–C82": 2.45}, "angles_deg": {"Ga77–C82–In7": 69, "C82–Ga77–P6": 90}, "imaginary_wavenumber_per_cm": 140, "bonded_neighbours_Å": {"P6": "Ga77 2.48, In18 2.55, In9 2.58, In7 2.60", "In7": "C82 2.33, P19 2.43, P4 2.59, P6 2.60, Ga77 2.69", "Ga77": "C78 1.95, C82 2.45, P4 2.39, P6 2.48, In7 2.69", "C82": "H83 1.09, H84 1.09, H85 1.10, In7 2.33, Ga77 2.45"}, "bader_charges_e": {"P6": -1.02, "In7": 0.99, "Ga77": 1.11, "C82": -0.49}, "gap_eV": {"r²SCAN+rVV10": 1.95, "HSE06-D3(BJ)": 2.37}, "dipole_e_Å": 0.32}, {"state": "the path's end", "is": "a minimum", "energy_eV": 0.34, "lengths_Å": {"C82–In7": 2.17, "Ga77–P6": 2.39, "Ga77–C82": 4.18}, "bonded_neighbours_Å": {"P6": "Ga77 2.39, In18 2.57, In9 2.59, In7 2.62", "In7": "C82 2.17, P19 2.49, P4 2.60, P6 2.62", "Ga77": "C78 1.96, P4 2.34, P6 2.39", "C82": "H85 1.09, H83 1.09, H84 1.09, In7 2.17"}, "bader_charges_e": {"P6": -1.03, "In7": 1.04, "Ga77": 1.04, "C82": -0.37}, "gap_eV": {"r²SCAN+rVV10": 1.87, "HSE06-D3(BJ)": 2.31}, "dipole_e_Å": 0.24}]}, "structures": {"about": "Positions in Å of the reacting groups and the atoms that hold them, with the vacuum along +z. The slab is periodic in its plane, so two bonded atoms may be printed a cell apart. The minima and saddles are r²SCAN+rVV10's.", "the path's start": "P4 14.54 4.37 15.71; P6 10.47 4.19 15.96; In7 12.38 5.57 15.16; In9 8.29 5.36 15.40; In18 10.42 2.84 13.74; P19 12.49 7.40 13.52; Ga77 13.39 3.49 17.53; C78 12.93 1.58 17.56; C82 13.16 4.73 19.03; H83 12.25 4.50 19.58; H84 14.01 4.61 19.70; H85 13.14 5.76 18.70", "the saddle": "P4 14.42 4.29 15.75; P6 10.61 4.30 15.72; In7 12.53 6.02 15.35; In9 8.27 5.35 15.48; In18 10.45 2.81 13.66; P19 12.51 7.51 13.43; Ga77 12.56 4.10 17.23; C78 12.39 3.40 19.04; C82 12.53 6.52 17.62; H83 11.55 6.57 18.10; H84 13.29 6.18 18.34; H85 12.84 7.55 17.39", "the path's end": "P4 14.33 4.28 15.79; P6 10.66 4.38 15.66; In7 12.55 6.18 15.68; In9 8.24 5.27 15.48; In18 10.44 2.87 13.59; P19 12.52 7.42 13.52; Ga77 12.47 3.10 16.56; C78 12.34 1.59 17.80; C82 12.42 7.15 17.61; H83 11.38 7.40 17.82; H84 12.80 6.47 18.38; H85 13.02 8.06 17.61"}, "notes_on_the_results": {"doubts": ["The program warned of the lowest product in HSE06-D3(BJ) (dispersion reference change)."]}, "run_times": ["relaxations with the learned potential PET-MAD and D3(BJ) (85 atoms): 83 s on 8 vCPUs (Intel Xeon).", "search for the step's paths with the learned potential PET-MAD and D3(BJ) (85 atoms): 1,655 s on 16 vCPUs (Intel Xeon).", "r²SCAN+rVV10 relaxation in our DFT code, with the learned potential PET-MAD choosing the steps, 4 runs (85 atoms): 54 to 235 s each on 16 vCPUs (AMD EPYC, Intel Xeon, Intel Xeon 6975P-C).", "r²SCAN+rVV10 single point in our DFT code, with a search for lower electronic states, 7 runs (85 atoms): 99 to 257 s each on 16 vCPUs (AMD EPYC, Intel Xeon).", "r²SCAN+rVV10 search for saddles and their ends in our DFT code, with the learned potential PET-MAD choosing the steps (85 atoms): 1,609 s on 16 vCPUs (Intel Xeon).", "rev-vdW-DF2 single point in our DFT code, with a search for lower electronic states, 2 runs (85 atoms): 75 to 131 s each on 16 vCPUs (AMD EPYC, AMD EPYC 9755).", "RPBE single point in our DFT code, with a search for lower electronic states, 2 runs (85 atoms): 97 to 158 s each on 16 vCPUs (AMD EPYC, Intel Xeon).", "HSE06-D3(BJ) single point in our DFT code, with a search for lower electronic states, 2 runs (85 atoms): 24 to 25 s each on one H100.", "ωB97M-V single point in our DFT code, with a search for lower electronic states, 2 runs (85 atoms): 64 to 69 s each on one H100.", "rev-vdW-DF2 single points on 2 structures in our DFT code, with a search for lower electronic states (85 atoms): 361 s on 16 vCPUs (Intel Xeon).", "RPBE single points on 2 structures in our DFT code, with a search for lower electronic states (85 atoms): 268 s on 16 vCPUs (Intel Xeon).", "HSE06-D3(BJ) single points on 2 structures in our DFT code, with a search for lower electronic states (85 atoms): 61 s on one H100.", "ωB97M-V single points on 2 structures in our DFT code, with a search for lower electronic states (85 atoms): 130 s on one H100.", "r²SCAN+rVV10 force constants by finite differences in our DFT code, 3 runs (85 atoms): 1,719 to 3,520 s each on 16 vCPUs (AMD EPYC, Intel Xeon).", "search for the lowest product with the learned potential PET-MAD and D3(BJ) (85 atoms): 295 s on 16 vCPUs (AMD EPYC)."]}